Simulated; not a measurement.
{"material": "amorphous Fe₆₉Ta₁₆C₁₀B₅", "nominal_atomic_percent": {"B": 5.0, "C": 10.0, "Fe": 69.0, "Ta": 16.0}, "how_its_cells_were_made": "The learned potential PET-OMat-S 1.0 cooled 4 melts of about 100 atoms (starting temperature 3700 to 4100 K) at 100 to 110 K/ps, with its pressure corrected to DFT's, to 45% of their starting temperature, and then to 300 K in a few ps. VASP, in r²SCAN at one k-point, with collinear spin from a ferromagnetic start, then relaxed each glass's atoms and volume at 0 K. So fast a quench leaves more disorder than a real glass has, and the composition may really crystallise or unmix.", "cell": "Number 1 of 4. One cell's values scatter about the glass's.", "atoms_in_the_cell": {"B": 5, "C": 10, "Fe": 67, "Ta": 15}, "structure": {"method": "A learned potential's quench, relaxed in r²SCAN by VASP.", "cubic_cell_side_angstrom": 10.477, "positions_angstrom": {"B": [[7.22, 5.17, 10.17], [1.49, 4.79, 4.13], [10.08, 6.83, 9.11], [2.74, 5.72, 9.3], [4.93, 0.64, 0.54]], "C": [[5.78, 6.51, 5.48], [3.37, 2.83, 1.45], [6.23, 6.11, 9.3], [8.79, 2.18, 9.61], [10.34, 4.27, 0.68], [7.82, 5.07, 3.38], [0.12, 1.75, 6.25], [9.19, 8.56, 6.54], [2.99, 8.88, 3.62], [9.38, 8.62, 3.04]], "Fe": [[2.05, 1.42, 5.62], [9.95, 5.52, 3.65], [5.29, 2.84, 7.82], [5.96, 9.26, 8.06], [1.85, 7.03, 4.27], [6.85, 3.09, 5.9], [3.65, 5.18, 4.17], [0.37, 3.2, 4.92], [6.61, 0.29, 1.82], [6.25, 0.76, 6.41], [9.2, 6.61, 7.22], [6.21, 6.69, 1.0], [0.27, 3.72, 2.5], [4.04, 7.28, 2.68], [2.47, 1.09, 1.09], [3.75, 8.77, 7.31], [8.64, 3.37, 4.08], [3.08, 3.84, 8.23], [8.36, 4.3, 1.66], [6.68, 1.59, 3.99], [1.7, 10.26, 7.74], [8.07, 8.69, 1.35], [2.5, 3.0, 3.27], [8.91, 6.31, 0.68], [0.43, 5.47, 5.85], [2.06, 5.67, 2.34], [4.28, 2.39, 10.15], [0.72, 9.26, 3.9], [0.2, 1.32, 3.48], [4.23, 9.8, 1.95], [3.6, 10.01, 9.64], [10.05, 1.28, 8.16], [4.45, 2.38, 5.0], [6.12, 8.52, 2.86], [2.54, 9.53, 5.45], [6.25, 3.77, 3.5], [4.67, 7.45, 9.31], [0.01, 7.37, 2.26], [7.68, 2.14, 8.02], [5.11, 4.69, 6.09], [2.09, 1.7, 9.13], [3.93, 0.87, 7.31], [10.11, 8.34, 0.1], [2.53, 0.47, 3.38], [3.38, 6.5, 0.57], [5.82, 9.14, 0.2], [10.13, 10.15, 1.8], [8.47, 1.75, 2.34], [4.26, 7.66, 5.08], [9.21, 3.8, 6.73], [7.0, 4.62, 8.01], [10.32, 10.26, 5.99], [8.14, 10.12, 7.35], [2.6, 3.84, 5.81], [0.89, 10.27, 10.08], [8.06, 7.03, 3.05], [9.98, 9.03, 8.36], [8.71, 1.55, 5.66], [4.74, 1.78, 2.4], [4.82, 4.83, 9.54], [0.79, 6.12, 0.23], [0.95, 5.44, 8.2], [9.55, 7.65, 4.83], [5.82, 0.8, 9.11], [5.8, 6.69, 7.39], [5.9, 6.14, 3.59], [0.95, 3.12, 7.47]], "Ta": [[7.01, 8.32, 5.81], [6.89, 2.73, 0.16], [1.9, 7.92, 9.17], [10.33, 2.04, 0.51], [4.56, 4.54, 1.74], [0.95, 7.94, 6.54], [7.74, 7.58, 9.21], [9.3, 4.33, 9.34], [8.36, 0.06, 10.01], [2.04, 3.91, 0.18], [2.04, 8.62, 1.58], [4.91, 10.18, 4.48], [7.72, 5.52, 5.45], [3.21, 6.18, 7.08], [8.22, 10.03, 3.99]]}}, "density": {"method": "The volume that VASP's r²SCAN gave after the learned potential's quench.", "known_error": "Against 31 measured amorphous metals it was 3% high on average, and its root-mean-square error in a change was 9%.", "g_per_cm3": 9.57}}